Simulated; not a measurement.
{"formula": "SrCu5", "space_group": "P6/mmm", "property": "surface energy and work function", "of": {"face": "(0 0 0 1)", "terminations": ["SrCu2, with 3 Cu at 1.99 Å beneath it as cut", "3 Cu, with SrCu2 at 1.99 Å beneath it as cut"]}, "method": {"name": "r²SCAN on a slab", "program": "dft", "known_error": "In our r²SCAN tests, work functions were 0.2 eV too low on average and up to 0.7 (37 faces of 16 crystals), and five elements' mean surface energies within 21% of measurement; compounds' are untested."}, "notes": ["The surface stress is rough: in our test on one face of a metal, it went from 0.8 to 1.9 N/m with the mesh and the thickness.", "The cut breaks 25.4 Cu–Cu (2.50 Å) and 25.4 Sr–Cu (3.28 Å) bonds per nm², for the two new faces together.", "The slab's two sides differ, so its energy and stress are their means, and any pair of numbers is in the order of the terminations.", "The slab is bare and stoichiometric. A learned potential (PET-OMat) chose its cut and starting positions, from which r²SCAN relaxed it, with its middle held. A reconstruction may have been missed, and no other thickness was tried."], "values": {"mean_surface_energy_J_per_m2": 1.26, "work_function_eV": [2.77, 4.28], "mean_tensile_surface_stress_averaged_over_directions_N_per_m": 1.0, "outer_atoms_move_out_from_slab_middle_A": [{"Sr": 0.41, "Cu": -0.11}, {"Cu": -0.09}]}, "structure": {"cell": {"a": 5.222, "c": 3.979}, "sites": [["Sr", "1a", 0, 0, 0], ["Cu", "2c", "1/3", "2/3", 0], ["Cu", "3g", 0.5, 0, 0.5]], "relaxed_in": "r²SCAN", "starting_structure": "a measured one from the Crystallography Open Database", "slab": {"atoms": 24, "thickness_A": 15.9, "surface_cell": {"a": 5.22, "b": 5.22, "gamma": 120.0}}}, "ground_state": {"method": "r²SCAN", "program": "dft", "energy_above_hull_meV_per_atom": 0, "magnetic_order": "none"}, "run_times": {"this_property": ["The learned potential PET-OMat, first guess at the structure, which DFT may not use (6 atoms): 7 s on 4 vCPUs (AMD EPYC).", "The learned potential PET-OMat, screening and relaxations of candidate slabs, 3 runs (at most 112 atoms): from 38 s (1 face) to 2.9 min (12 faces) on 16 vCPUs (AMD EPYC), summing to 4.4 min.", "r²SCAN relaxation in a fixed cell, 5 runs (cell with vacuum): from 24 s (18 atoms, 70 k-points, 4 steps) to 3.3 min (60 atoms, 24 k-points, 4 steps) on 16 vCPUs (AMD EPYC), summing to 7.4 min.", "r²SCAN single point, 6 runs: from 21 s (24 atoms, 121 k-points, cell with vacuum) to 4.0 min (60 atoms, 54 k-points, cell with vacuum) on 16 vCPUs (AMD EPYC), summing to 10 min.", "r²SCAN single point, 3 runs (6 atoms): from 15 s (2,057 k-points) to 46 s (2,310 k-points) on 4 vCPUs (AMD EPYC), summing to 97 s.", "Together these used 6.0 vCPU-hours.", "These runs were for 5 cuts of its faces together."]}}